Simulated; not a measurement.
{"formula": "TbNiAl2", "space_group": "Cmcm", "property": "orbital make-up of the electronic states", "method": {"name": "r²SCAN, with Löwdin's projections of the states", "program": "our DFT code", "known_error": "In our tests on 61 crystals, our DFT code and VASP agreed within 0.05 eV on a centre and 1 point on a share nine times in ten, but another choice of orbitals often changes a share by 10 to 60% of itself, and typically moves a centre by 0.1 eV, or by 0.3 for an early metal's d and 0.7 for a metal's p."}, "notes": ["Our DFT code projects the states on free atoms' orbitals, made orthogonal by Löwdin's method, and our own script averages over energy, so counts and shares are approximate.", "A shell's centre is the mean energy of the middle 80% of its filled states, over all its element's atoms, and its marks are the means around their 10% and 90% points. Its count includes its share of the bonds, so a formally empty shell has one too.", "Energies are from the Fermi level, and states are counted down to −12 eV, or −17 for Tb 5d and Al 3p. A shell may have gaps between its marks, so its centre is a mean and needn't be a level. Weight in a distant band can pull a mark far out, and the centre too.", "Densities of states are of both spins, and are converged to about 5%, except beside narrow peaks and in dips. Those at the Fermi level are averaged over about 0.1 eV, so beside a steep edge they take in its tail.", "The rest of the states lies in shells that aren't named, such as most elements' outer s, or in no orbital, as between the atoms. Most metals' empty p shells aren't projected on, so their neighbours' counts and shares take in part of that weight.", "The d shell of Tb is wide enough to take in part of the neighbours' states, so its weight in the filled states and at the Fermi level can be too high.", "The remaining notes are on the crystal's structure and ground state.", "Tb is calculated as trivalent, with its 4f electrons held in the core, so their moment and levels are left out. Its PAW file is pslibrary's, regenerated with an added f projector that was set by agreement with VASP."], "values": {"filled_shells": {"Tb 5d": {"electrons_per_atom": 2.2, "centre_eV": -2.17, "lower_mark_eV": -5.6, "upper_mark_eV": -0.3}, "Ni 3d": {"electrons_per_atom": 8.9, "centre_eV": -2.17, "lower_mark_eV": -3.2, "upper_mark_eV": -1.2}, "Al 3p": {"electrons_per_atom": 2.3, "centre_eV": -2.81, "lower_mark_eV": -6.4, "upper_mark_eV": -0.5}}, "states_at_the_fermi_level_per_eV_per_atom": 0.4, "mean_states_per_eV_per_atom_in_ranges_from_the_fermi_level": {"−1.5 to 0 eV": 0.69, "−0.3 to 0 eV": 0.57, "0 to 0.3 eV": 0.32, "0 to 1.5 eV": 0.46}, "shares_at_the_fermi_level_percent": {"Tb 5d": 39, "Al 3p": 34, "Ni 3d": 16, "the rest": 10}, "states_at_the_fermi_level_per_eV_per_atom_of_its_element": {"Tb 5d": 0.63, "Ni 3d": 0.26, "Al 3p": 0.28}}, "structure": {"cell": {"a": 4.027, "b": 10.322, "c": 6.843}, "sites": [["Tb", "4c", 0, 0.0588, 0.25], ["Ni", "4c", 0, 0.7839, 0.25], ["Al", "8f", 0, 0.3378, 0.0554]], "relaxed_in": "r²SCAN", "starting_structure": "a calculated one from the Materials Project"}, "ground_state": {"method": "r²SCAN", "program": "our DFT code", "energy_above_hull_meV_per_atom": 0, "magnetic_order_without_4f_moments": "none"}, "notes_on_the_results": {"notes": ["Within 1.5 eV of the Fermi level the density of states, per eV and atom and averaged over about 0.1 eV, is highest (1.00) at −1.45 eV. Within 1.5 eV of the Fermi level it is lowest (0.22) at +0.50 eV."]}, "run_times": {"this_property": ["Our DFT code, r²SCAN single point with density of states (8 atoms, 500 k-points, 3,240-point k-mesh for the density of states): 27 s on 16 vCPUs (AMD EPYC)."]}}